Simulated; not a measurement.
{"formula": "LiVO2(TeO3)", "space_group": "P2_12_12_1", "property": "point defect", "of": {"defect": "Sb on Te's site"}, "method": {"name": "r²SCAN supercell at one k-point, searched from several starting structures in PBEsol, corrected for its size, and set against HSE06's band edges", "program": "VASP 6.6.1, with our DFT code for the band edges and the permittivity, and pydefect 0.10.1 for the correction"}, "notes": ["Charges from +1 to −1 were calculated, in a supercell of 64 atoms whose images lie 9.8 Å apart. There, at one mean-value k-point, away from Γ, VASP relaxed eight defect structures with PBEsol, and then, with r²SCAN, the best at each charge that the defect held. A relaxation stops, often at its first step in the second functional, once it is predicted to gain under 4 meV more in the first or 8 meV in the second, and that gain is counted. One that runs out of steps may have up to 50 meV left. The size correction (after Kumagai and Oba) uses a static permittivity of 11 to 21 by axis.", "Only the nearest neighbours are listed, so longer bonds may be left out. In such a compound of V, HSE06's gap may be too wide as well as too narrow, and the levels' depths err with it. The edges' error also passes into the formation energies of charged states, and of those with a shallow or localised carrier.", "The remaining notes are on the crystal's structure and ground state.", "In a chromate or an alkali metal's vanadate, the gap in r²SCAN can be too wide, as four were by 15 to 23% in our tests."], "caution": "The crystal's structure or ground state is in some doubt; see the notes after the results.", "values": {"host_band_gap_eV": 4.02, "stable_charges": [1, -1], "transition_levels": [{"charges": "+1/-1", "above_valence_band_eV": 1.73, "below_conduction_band_eV": 2.29}], "formation_energy_with_fermi_level_at_valence_band_top_eV": {"+1": -0.32, "-1": 3.14}, "formation_energy_with_fermi_level_in_mid_gap_eV": 1.13, "growth_for_these_energies": {"favours_the_defect": "most", "chemical_potentials_from_elements_at_0_K_eV": {"Sb": -1.62, "Te": -0.23}, "in_equilibrium_with": ["solid LiSbO₃ from the Materials Project", "solid LiV₂O₅ from the Materials Project", "solid VO(TeO₃) from the Materials Project"]}}, "structure": {"cell": {"a": 5.132, "b": 8.331, "c": 9.577}, "sites": [["Li", "4a", 0.037, 0.1195, 0.0262], ["V", "4a", 0.0419, 0.4767, 0.1482], ["Te", "4a", 0.037, 0.1845, 0.6466], ["O", "4a", 0.1589, 0.508, 0.3094], ["O", "4a", 0.1647, 0.0238, 0.5312], ["O", "4a", 0.1843, 0.6758, 0.0811], ["O", "4a", 0.2156, 0.1006, 0.8077], ["O", "4a", 0.2124, 0.3244, 0.0897]], "relaxed_in": "r²SCAN", "starting_structure": "a calculated one from the Materials Project"}, "ground_state": {"method": "r²SCAN", "program": "our DFT code", "energy_above_hull_meV_per_atom": 0, "magnetic_order": "none"}, "notes_on_the_results": {"notes": ["Aligned by the mean electrostatic potential, HSE06's valence-band top lies 0.52 eV below r²SCAN's, and its conduction-band bottom 0.55 eV above r²SCAN's, whose gap is 2.95 eV with the supercell's settings. These values leave out spin–orbit coupling, which hardly changes the ground state's gap. Unless it is said below, a deep level stays put while those edges move, so its depth changes by that edge's shift.", "The level (+1/−1) takes more than one electron at once (negative U), and there the charge 0 lies 0.15 eV higher with its hole self-trapped (and its self-interaction taken out).", "At a charge of −1, it has 3 O at 1.95 to 2.05 Å, where Te had 3 O at 1.86 to 1.95 Å. At a charge of +1, it has 5 O at 1.88 to 2.10 Å, where Te had 3 O at 1.86 to 1.95 Å, and lies 0.3 Å off the site.", "The following capture's numbers are only for information, and aren't settled, since one of its two states is never stable. At a charge of 0 the defect can capture an electron from the conduction-band bottom, which frees 2.44 eV. The atoms then move, by 3.5 amu^½ Å in mass-weighted distance, and give 0.99 eV to phonons, so the emission peaks at 1.45 eV. Of that relaxation, 0.33 eV is the correction for the cell's size, mostly for the ions' polarisation beyond it. The motion and its forces are only those within the cell. By the forces that set off that motion, the phonons' mean energy is 58 meV, and so the Huang–Rhys factor is 17. That makes the band 0.56 eV wide at half its height in the cold, and 0.63 eV at 300 K. The two states' parabolas cross 0.53 eV up, which is the classical barrier to capture without light. Any error in HSE06's gap passes into these energies. This capture is at the level (0/−1), 1.58 eV above the valence-band top and 2.44 eV below the conduction-band bottom. That isn't among the levels above, since the state at a charge of 0 misses being stable by 0.15 eV where it comes nearest. In that state the hole traps itself. 29% of its orbital is on one Sb, with 27% in all on three O and 17% in all on two V nearby. The Sb's 4 bonds to O, of 1.95 to 2.49 Å, shorten by between 0.03 and 0.23 Å. The Sb moves 0.19 Å relative to those neighbours. Another bond of 2.60 Å, between one O and one Sb, shortens by 0.42 Å.", "With the Fermi level at the valence-band top, the formation energy is 1.56 eV at a charge of 0. By these runs that charge is never stable.", "O₂ is taken as no richer than at 1000 K and 1 bar, and all else is at 0 K. With the Fermi level less than 0.32 eV above the valence-band top, or less than 0.88 eV below the conduction-band bottom, its energy is below zero, so it would form until it had pushed the Fermi level back.", "The remaining notes are on the crystal's structure and ground state.", "Learned potentials relaxed some other structures of this formula and put them higher, and DFT didn't calculate them, so one may still be lower."], "on_the_method": {"known_error": "Twenty donors' levels were 0.15 eV from measured ones on average, but the seven deeper than 0.1 eV were 0.4 off and the worst 1.4; formation energies were 0.5 eV off for Schottky and Frenkel pairs, nearly all in halides, and a like calculation of neutral oxygen vacancies was 0.8 eV off."}}, "run_times": {"this_property": ["Our DFT code, r²SCAN single point (32 atoms, 24 k-points): 14 s on 4 vCPUs (Intel Xeon).", "Our DFT code, HSE06 single point (32 atoms, 45 k-points): 3.2 min on 16 vCPUs (Intel Xeon).", "Our DFT code, r²SCAN single point with band energies (32 atoms, 54 k-points, bands at 4 k-points): 7 s on 16 vCPUs (AMD EPYC).", "Our DFT code, r²SCAN DFPT Γ-point phonons, permittivity and Born charges with their ground state (32 atoms, 24 k-points, further k-points of its own for the field's response): 2.3 min on 16 vCPUs (Intel Xeon).", "pydefect, finite-size charge corrections, 15 runs: 2 to 4 s each on 4 vCPUs (AMD EPYC), summing to 42 s.", "Its runs, timed or not, include those on the perfect crystal, and any on an element, but not those behind its hull of competing phases."]}}